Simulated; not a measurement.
{"formula": "RbAg3TiSe4", "space_group": "P-43m", "property": "band gap", "method": {"name": "HSE06, without phonons or spin–orbit coupling, but for the values that name the coupling", "program": "dft", "known_error": "In our tests on nine compounds of Cu with an early transition metal, HSE06 was usually too wide, by 0.3 eV on average, and in two such oxides of Ag it was within 0.25."}, "notes": ["HSE06's band edges were sought on its k-mesh, at points where the ground state's bands lie at or near their edges, and where its own levels pointed to a narrower gap. So a place that symmetry doesn't fix is usually taken from those bands, and is only rough.", "Coordinates of k are in the reciprocal axes of the conventional cell."], "structure": {"cell": {"a": 6.421}, "sites": [["Rb", "1a", 0, 0, 0], ["Ag", "3c", 0, 0.5, 0.5], ["Ti", "1b", 0.5, 0.5, 0.5], ["Se", "4e", 0.2837, 0.2837, 0.2837]], "relaxed_in": "r²SCAN+rVV10", "starting_structure": "a calculated one, made by putting other elements into a structure from the Materials Project or the Crystallography Open Database and relaxing it with the learned potential PET-OMat"}, "values": {"band_gap_eV": 2.14, "gap_type": "indirect", "valence_top_at": "R", "conduction_bottom_at": "Γ", "least_direct_gap_eV": 2.77, "least_direct_gap_at": "near k = (0.5, 0.5, 0.17)", "band_gap_with_spin_orbit_eV": 2.12}, "ground_state": {"method": "r²SCAN+rVV10", "program": "dft", "energy_above_hull_meV_per_atom": 56, "band_gap_eV": 1.46, "magnetic_order": "none"}, "notes_on_the_results": {"notes": ["The gap with spin–orbit coupling is HSE06's, less the 0.02 eV that the coupling takes from the gap in r²SCAN on this structure."]}, "run_times": {"this_property": ["HSE06 single point with band energies (9 atoms, 54 k-points, bands at 3 k-points): 17 s on 16 vCPUs (Intel Xeon).", "r²SCAN single point, 2 runs (9 atoms): 6 s (32 k-points) and 13 s (128 k-points) on 4 vCPUs (Intel Xeon).", "r²SCAN single point with band energies, 2 runs (9 atoms, 32 k-points): 11 s (bands at 19 k-points) and 11 s (bands at 8 k-points) on 4 vCPUs (Intel Xeon).", "r²SCAN+SOC single point with band energies (9 atoms, 32 k-points, with a search for the band edges over many further k-points): 24 s on 16 vCPUs (Intel Xeon).", "Together these used 14 vCPU-minutes.", "Of these, the runs added for a study of the band edges with spin–orbit coupling (methods run: r²SCAN, r²SCAN+SOC) used 9.1 vCPU-minutes.", "A calculation may also rest on runs that weren't added for it."]}}